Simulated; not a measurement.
{"formula": "Ni3Cr2V(PO4)6", "space_group": "R3", "property": "electric field gradients and quadrupole couplings", "method": {"name": "r²SCAN+U (U = 2.4 eV on Ni, 1 eV on Cr and 1 eV on V)", "program": "our DFT code", "known_error": "In our tests on 74 crystals, none a known magnet or with a U, 83 quadrupole couplings lay typically 10% from the measured ones, but small ones can be far off, and in four salts with nearly degenerate d orbitals Fe's Mössbauer splittings were mostly 1.6 to 3 times too large."}, "notes": ["The gradients are for atoms at rest. Vzz is the tensor's principal value of largest size. A coupling is the size of eQVzz/h, for the isotope's tabulated quadrupole moment Q (Stone, IAEA, INDC(NDS)-0833, 2021). A site's number counts its element's sites in the structure's order.", "The gradients are those of the magnetic state, whose order, uneven filling of the orbitals or slight distortion can give a site a gradient or an asymmetry that the structure's symmetry forbids. Where it makes a site's atoms differ, the largest is given. An NQR line leaves out the hyperfine field of that order, which would split it.", "The remaining notes are on the crystal's structure and ground state.", "r²SCAN+U can choose the wrong magnetic order, or give one to a crystal that really has none."], "caution": "Some of these results are doubtful; see the notes after them.", "structure": {"cell": {"a": 8.517, "c": 19.822}, "sites": [["Ni", "3a", 0, 0, 0], ["Ni", "3a", 0, 0, 0.2152], ["Ni", "3a", 0, 0, 0.4987], ["Cr", "3a", 0, 0, 0.3598], ["Cr", "3a", 0, 0, 0.8559], ["V", "3a", 0, 0, 0.7087], ["P", "9b", -0.0029, 0.7013, 0.1069], ["P", "9b", 0.0346, 0.366, 0.2708], ["O", "9b", -0.0082, 0.7892, 0.1714], ["O", "9b", -0.0004, 0.8352, 0.7812], ["O", "9b", 0.0188, 0.1902, 0.6661], ["O", "9b", 0.0134, 0.1829, 0.292], ["O", "9b", 0.1433, 0.6892, 0.7108], ["O", "9b", 0.1477, 0.4528, 0.2104], ["O", "9b", 0.1639, 0.6762, 0.0944], ["O", "9b", 0.1661, 0.4868, 0.5934]], "relaxed_in": "r²SCAN+U (U = 2.4 eV on Ni, 1 eV on Cr and 1 eV on V)", "starting_structure": "a calculated one from the Materials Project"}, "values": {"sites": {"Ni1": {"Vzz_1e21_V_per_m2": -0.92, "asymmetry": 0.0, "isotope": "61Ni", "quadrupole_coupling_size_MHz": 3.6, "highest_NQR_line_MHz": 1.8}, "Ni2": {"Vzz_1e21_V_per_m2": -0.11, "asymmetry": 0.0, "isotope": "61Ni", "quadrupole_coupling_size_MHz": 0.417, "highest_NQR_line_MHz": 0.209}, "Ni3": {"Vzz_1e21_V_per_m2": 0.74, "asymmetry": 0.0, "isotope": "61Ni", "quadrupole_coupling_size_MHz": 2.89, "highest_NQR_line_MHz": 1.44}, "Cr1": {"Vzz_1e21_V_per_m2": -0.68, "asymmetry": 0.0, "isotope": "53Cr", "quadrupole_coupling_size_MHz": 2.46, "highest_NQR_line_MHz": 1.23}, "Cr2": {"Vzz_1e21_V_per_m2": -1.4, "asymmetry": 0.0, "isotope": "53Cr", "quadrupole_coupling_size_MHz": 5.09, "highest_NQR_line_MHz": 2.55}, "V": {"Vzz_1e21_V_per_m2": 0.83, "asymmetry": 0.0, "Vzz_axis": "along c", "isotope": "51V", "quadrupole_coupling_size_MHz": 1.04, "highest_NQR_line_MHz": 0.222}, "P1": {"Vzz_1e21_V_per_m2": 4.08, "asymmetry": 0.83}, "P2": {"Vzz_1e21_V_per_m2": 5.07, "asymmetry": 0.74}, "O1": {"Vzz_1e21_V_per_m2": 9.66, "asymmetry": 0.17, "isotope": "17O", "quadrupole_coupling_size_MHz": 5.98, "highest_NQR_line_MHz": 1.78}, "O2": {"Vzz_1e21_V_per_m2": -9.97, "asymmetry": 0.9, "isotope": "17O", "quadrupole_coupling_size_MHz": 6.17, "highest_NQR_line_MHz": 1.66}, "O3": {"Vzz_1e21_V_per_m2": 9.61, "asymmetry": 0.06, "isotope": "17O", "quadrupole_coupling_size_MHz": 5.95, "highest_NQR_line_MHz": 1.78}, "O4": {"Vzz_1e21_V_per_m2": 10.7, "asymmetry": 0.63, "isotope": "17O", "quadrupole_coupling_size_MHz": 6.62, "highest_NQR_line_MHz": 1.86}, "O5": {"Vzz_1e21_V_per_m2": 8.81, "asymmetry": 0.21, "isotope": "17O", "quadrupole_coupling_size_MHz": 5.45, "highest_NQR_line_MHz": 1.62}, "O6": {"Vzz_1e21_V_per_m2": 9.89, "asymmetry": 0.39, "isotope": "17O", "quadrupole_coupling_size_MHz": 6.12, "highest_NQR_line_MHz": 1.78}, "O7": {"Vzz_1e21_V_per_m2": 10.4, "asymmetry": 0.81, "isotope": "17O", "quadrupole_coupling_size_MHz": 6.41, "highest_NQR_line_MHz": 1.75}, "O8": {"Vzz_1e21_V_per_m2": 10.8, "asymmetry": 0.62, "isotope": "17O", "quadrupole_coupling_size_MHz": 6.71, "highest_NQR_line_MHz": 1.89}}}, "ground_state": {"method": "r²SCAN+U", "program": "our DFT code", "energy_above_hull_meV_per_atom": 114, "magnetic_order": "ferrimagnetic", "kind_of_order_is_decided_in_this_method": false}, "notes_on_the_results": {"notes": ["By Löwdin's projections, V's d orbitals hold 3.09 electrons, and dxy + dx²−y² − (dxz + dyz)/2 − dz² is +0.02, with z along the axis of Vzz. These counts move charge from anions to cations, so they compare only between sites with like neighbours, and to about 0.03 electron. A positive imbalance makes Vzz more positive, but uneven p orbitals, which aren't counted, often outweigh it.", "The gradient at Ni1, Ni2 and Ni3 is less sure than the known error says. In our repeats of gradients over 0.3 × 10²¹ V/m² that passed our other checks, our DFT code's and VASP's sizes differed by over a quarter at 17 of 48 sites of Ni and 12 of 44 of Ir, against 4% of all others.", "At Ni1, Ni2, Ni3, Cr1, Cr2, P1, P2, O1, O2, O3, O4, O5, O6, O7 and O8, a coarser mesh of k-points may change the gradient by up to a quarter, or by 0.04 × 10²¹ V/m² where it is small.", "Where the asymmetry is near 1, Vzz's sign and axis say little.", "The remaining notes are on the crystal's structure and ground state.", "The magnetic order is undecided, since the lowest states are too close to rank with confidence.", "The electrons with a U may settle in several states, and this is the lowest that a search found in this cell.", "The ground state's Fermi level lies less than 0.1 eV below a gap of about 1.2 eV, with 1 hole between them for every 36 atoms.", "The crystal comes out as a metal with its U, which suits insulators: a U favours moments, and an order of charges or orbitals that would open a gap can be missed."]}, "run_times": {"this_property": ["Our DFT code, r²SCAN+U single point with electric field gradients, 2 runs (36 atoms, spin-polarised): 79 s (5×5×5 k-mesh) and 3.9 min (324 k-points) on 16 vCPUs (AMD EPYC).", "Our DFT code, r²SCAN+U single point (36 atoms, 6×6×6 k-mesh, spin-polarised): 3.3 min on 16 vCPUs (AMD EPYC).", "Together these used 2.3 vCPU-hours."]}}